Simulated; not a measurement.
{"formula": "RbTmP4O12", "space_group": "P2_1/c", "property": "point defect", "of": {"defect": "Mg on Tm's site"}, "method": {"name": "r²SCAN supercell at one k-point, searched from several starting structures in PBEsol, relaxed in VASP, given its energies by single points in our DFT code, corrected for its size, and set against HSE06's band edges", "program": "VASP 6.6.1 for the supercells' structures, with our DFT code for their energies, our DFT code for the band edges and the permittivity, and pydefect 0.10.1 for the correction", "known_error": "Twenty-four acceptors' levels were 0.26 eV from measured ones on average, and mostly too deep, and localised holes were up to 0.8 eV too deep; formation energies were 0.5 eV off for Schottky and Frenkel pairs, nearly all in halides, and a like calculation of neutral oxygen vacancies was 0.8 eV off. All those tests but the oxygen vacancies' had VASP's energies for the supercells, and not our DFT code's. The cells weren't relaxed again in our DFT code, which would usually change the energies only slightly. A capture's relaxation and emission peak are more sensitive to that."}, "notes": ["Charges from +3 to −1 were calculated, in a supercell of 72 atoms whose images lie 8.8 Å apart. There, at one mean-value k-point, away from Γ, VASP relaxed 17 defect structures with PBEsol, and then, with r²SCAN, the best at each charge that the defect held. A relaxation stops, often at its first step in the second functional, once it is predicted to gain under 4 meV more in the first or 8 meV in the second, and that gain is counted. One that runs out of steps may have up to 50 meV left. The size correction (after Kumagai and Oba) uses a static permittivity of 6.1 to 7.3 by axis.", "Aligned by the mean electrostatic potential, HSE06's valence-band top lies 0.85 eV below r²SCAN's, and its conduction-band bottom 0.32 eV above r²SCAN's, whose gap is 6.42 eV with the supercell's settings. The 4f electrons of Tm are held in the core, so any band edge, level or trapping that they would bring is left out. Unless it is said below, a deep level stays put while those edges move, so its depth changes by that edge's shift.", "The remaining notes are on the crystal's structure and ground state.", "Tm is calculated as trivalent, with its 4f electrons held in the core, so their moment and levels are left out. Its PAW file is pslibrary's, regenerated with an added f projector that was set by agreement with VASP.", "Tm's empty 4f level may really lie below the conduction band, and narrow the gap.", "The gap in r²SCAN is usually too narrow, unless a real 4f level lies inside it."], "caution": "Some of these results are doubtful; see the notes after them.", "values": {"host_band_gap_eV": 7.58, "stable_charges": [0, -1], "further_charges_may_be_stable": true, "transition_levels": [{"charges": "0/-1", "above_valence_band_eV": 2.03, "below_conduction_band_eV": 5.54, "kind": "hole localised at the defect"}], "formation_energy_with_fermi_level_at_valence_band_top_eV": {"+1": null, "0": 2.01, "-1": 4.05}, "formation_energy_with_fermi_level_in_mid_gap_eV": 0.26, "growth_for_these_energies": {"favours_the_defect": "most", "chemical_potentials_from_elements_at_0_K_eV": {"Mg": -7.11, "Tm": -11.68}, "in_equilibrium_with": ["O₂ gas at 1000 K and 1 bar", "solid RbPO₃ from the Materials Project", "solid MgP₄O₁₁ from the Materials Project", "solid MgP₂O₆ from the Materials Project"]}, "unpaired_electrons_outside_4f_shells": {"0": 1, "-1": 0}, "capture_of_a_carrier": {"charge_before": 0, "captures": "electron", "zero_phonon_line_eV": 5.55, "relaxation_energy_eV": 1.88, "mean_phonon_energy_meV": 86, "huang_rhys_factor": 21.8, "classical_barrier_to_nonradiative_capture_eV": 1.79, "emission_peak_if_radiative_eV": 3.67, "emission_width_at_300_K_eV": 0.98}}, "structure": {"cell": {"a": 10.199, "b": 8.793, "c": 12.685, "beta": 124.13}, "sites": [["Rb", "4e", 0.2331, 0.0629, 0.0428], ["Tm", "4e", 0.3158, 0.7278, 0.8176], ["P", "4e", 0.0248, 0.0241, 0.2802], ["P", "4e", 0.1985, 0.6128, 0.0247], ["P", "4e", 0.3272, 0.1708, 0.3685], ["P", "4e", 0.3906, 0.0919, 0.7424], ["O", "4e", 0.0364, 0.5508, 0.9011], ["O", "4e", 0.0737, 0.5868, 0.7191], ["O", "4e", 0.1349, 0.5933, 0.3016], ["O", "4e", 0.1555, 0.1571, 0.3455], ["O", "4e", 0.1634, 0.7146, 0.0997], ["O", "4e", 0.269, 0.0469, 0.5967], ["O", "4e", 0.2807, 0.2102, 0.756], ["O", "4e", 0.2973, 0.6727, 0.9818], ["O", "4e", 0.3719, 0.0256, 0.3367], ["O", "4e", 0.4249, 0.5427, 0.325], ["O", "4e", 0.4317, 0.2437, 0.4949], ["O", "4e", 0.4745, 0.6773, 0.7429]], "relaxed_in": "r²SCAN", "starting_structure": "a calculated one from the Materials Project"}, "ground_state": {"method": "r²SCAN", "program": "our DFT code", "energy_above_hull_meV_per_atom": 0, "magnetic_order_without_4f_moments": "none"}, "notes_on_the_results": {"notes": ["The formation energies and levels are from single points in our DFT code with r²SCAN, at the same k-point, on the structures that VASP relaxed: the perfect cell's and the defect's at charges of +2, +1, 0 and −1, and also as the trapped hole distorts it. The elements' energies are our DFT code's too, as the chemical potentials are. The structures, the spins, the orbitals that decide which states count and the relaxation that follows a capture are VASP's. So are r²SCAN's own gap and band edges above, and the energy by which the perfect crystal traps a carrier, which therefore compares only roughly with the energies here. Our DFT code holds the 4f electrons of Tm in the core too, with an f projector that was set by agreement with VASP.", "At the level (0/−1) the hole is localised on a pair of O that were 2.76 Å apart. Its energy is taken from the orbital that it empties, in the distorted cell with that orbital filled, since r²SCAN would spread it out, and moves with the valence-band top from r²SCAN to HSE06. It isn't known whether the defect can turn positive, since no starting structure put a second hole into the first one's distortion.", "At a charge of −1, it has 7 O at 2.13 to 2.49 Å, where Tm had 8 O at 2.25 to 2.39 Å (of which 1 O is now 2.77 Å away). At a charge of 0 the defect has the localised hole. It is shared by two O, which close from 2.76 to 2.19 Å and hold 50% and 37% of its orbital.", "At a charge of +1 it or the atoms near it can rearrange, but the best such structure that was found didn't come out stable: it has 5 O at 2.00 to 2.22 Å, where Tm had 8 O at 2.25 to 2.39 Å (of which 3 O are now 2.57 to 3.11 Å away), and lies 0.6 Å off the site, and one O atom has moved 1.1 Å off its site, and two O have formed a bond of 1.51 Å.", "At a charge of 0 the defect can capture an electron from the conduction-band bottom, which frees 5.55 eV. The atoms then move, by 3.6 amu^½ Å in mass-weighted distance, and give 1.88 eV to phonons, so the emission peaks at 3.67 eV. Of that relaxation, 0.45 eV is the correction for the cell's size, mostly for the ions' polarisation beyond it. The motion and its forces are only those within the cell. By the forces that set off that motion, the phonons' mean energy is 86 meV, and so the Huang–Rhys factor is 22. That makes the band 0.95 eV wide at half its height in the cold, and 0.98 eV at 300 K. The two states' parabolas cross 1.8 eV up, which is the classical barrier to capture without light. Any error in HSE06's gap passes into these energies. Stiff modes rule the phonons' mean energy, so the Huang–Rhys factor is a lower bound. The electron is taken from its band's edge, though by this method it first traps itself in this crystal, by 1.59 eV, which would lower the zero-phonon line by as much. In our tests in GaN, this method's emission peaks were 0.15 to 0.9 eV too low.", "By this method a hole also traps itself in the perfect crystal, by 1.06 eV, so no more than the rest of its depth binds it to the defect.", "O₂ is taken as no richer than at 1000 K and 1 bar, and all else is at 0 K. With the Fermi level less than 3.53 eV below the conduction-band bottom its energy is below zero, so it would form until it had pushed the Fermi level back.", "Only the nearest neighbours are listed, so longer bonds may be left out. HSE06 often makes so wide a gap too narrow, by a few tenths of an eV or, in the widest, by over 2 eV, so levels may lie further from one edge or both than is given, and one just inside the true gap may be missed. The edges' error also passes into the formation energies of charged states, and of those with a shallow or localised carrier.", "With two or more holes, this defect may have a lower structure than the search found, since two O atoms can then bond, and not every pair was tried. So the values that this is likeliest to change aren't given, and the others are for the structures that were found."]}, "run_times": {"this_property": ["Our DFT code, r²SCAN single point (72 atoms, 18 k-points): 15 s on 16 vCPUs (AMD EPYC).", "Our DFT code, HSE06 single point with band energies (72 atoms, 8 k-points, bands at 1 k-point): 6.5 min on 32 vCPUs (Intel Xeon).", "Our DFT code, r²SCAN single point with band energies (72 atoms, 24 k-points, bands at 4 k-points): 28 s on 16 vCPUs (Intel Xeon).", "Our DFT code, r²SCAN DFPT Γ-point phonons, permittivity and Born charges with their ground state (72 atoms, 18 k-points): 2.2 h on 16 vCPUs (AMD EPYC).", "pydefect, finite-size charge corrections, 27 runs: 2 to 5 s each on 4 vCPUs, summing to 95 s.", "Our DFT code, r²SCAN single point, 6 runs (72 atoms, 1 k-point): from 5 s to 53 s (both of those: charged cell) on 16 vCPUs (Intel Xeon), summing to 2.0 min.", "Our DFT code, r²SCAN single point with band energies (72 atoms, 24 k-points, bands at 11 k-points): 97 s on 16 vCPUs (Intel Xeon).", "Its runs, timed or not, include those on the perfect crystal, and any on an element, but not those behind its hull of competing phases."]}}